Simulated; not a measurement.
{"formula": "TiSnCl6", "space_group": "C2/m", "property": "band gap", "method": {"name": "HSE06, without phonons or spin–orbit coupling, but for the values that name the coupling", "program": "dft", "known_error": "We have no test on such crystals, and in our tests on other compounds of early transition metals HSE06 was usually wider than the measured gap, mostly an edge of absorption, by 0.4 to 1.0 eV."}, "notes": ["The change that spin–orbit coupling makes to the gap is from HSE06 made self-consistent with it.", "Coordinates of k are in the reciprocal axes of the conventional cell."], "values": {"band_gap_eV": 1.69, "gap_type": "indirect", "valence_top_at": "zone-boundary point k = (0.5, 0.5, 0)", "conduction_bottom_at": "zone-boundary point k = (0, 1, 0.5)", "least_direct_gap_eV": 1.74, "least_direct_gap_at": "zone-boundary point k = (0.5, 0.5, 0)", "band_gap_with_spin_orbit_eV": 1.68, "least_direct_gap_with_spin_orbit_eV": 1.73}, "structure": {"cell": {"a": 6.49, "b": 10.482, "c": 6.333, "beta": 105.82}, "sites": [["Ti", "2a", 0, 0, 0], ["Sn", "2d", 0, 0.5, 0.5], ["Cl", "4i", 0.2476, 0, 0.7911], ["Cl", "8j", 0.2009, 0.1591, 0.229]], "relaxed_in": "r²SCAN+rVV10", "starting_structure": "a calculated one from the Alexandria database"}, "ground_state": {"method": "r²SCAN+rVV10", "program": "dft", "energy_above_hull_meV_per_atom": 45, "band_gap_eV": 1.04, "band_gap_with_spin_orbit_eV": 1.02, "magnetic_order": "none"}, "run_times": {"this_property": ["HSE06 single point with band energies, 2 runs (8 atoms): 5 s (3×3×3 k-mesh, bands at 2 k-points) and 20 s (84 k-points, bands at 8 k-points) on 16 vCPUs.", "HSE06+SOC single point with band energies (8 atoms, 3×3×3 k-mesh, bands at 2 k-points): 67 s on 16 vCPUs (Intel Xeon).", "Together these used 25 vCPU-minutes."]}}